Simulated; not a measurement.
{"formula": "C12H16Br2CuN8", "space_group": "C2/c", "property": "magnetic ground state among collinear orders", "method": {"name": "r²SCAN+rVV10", "program": "dft", "known_error": "On insulators without a U in our tests, it told rightly whether a magnet has a net moment or is an antiferromagnet in 124 of 135, missed measured ordered moments by 0.4 μB on average, and gave an order to 9 of 22 that really have none. Its competing phases and elements may have used any of our builds. Put on one zero, their energies agreed within 0.13 meV per atom in nine of ten, but about one magnetic run in fifty ended in another state."}, "notes": ["The moments are spins alone, and a site's is that within a sphere whose radius is about 0.4 of its atom's shortest bond.", "A label such as N2 counts that element's sites, in the structure's order.", "Without a U, the gap in r²SCAN+rVV10 of a compound with moments on an open d shell can be several times too narrow."], "caution": "Some of these results are doubtful; see the notes after them.", "values": {"magnetic_order": "ferromagnetic", "kind_of_order_is_decided_in_this_method": false, "net_moment_μB_per_formula_unit": 1.0, "magnetisation_T": 0.029, "site_moments_μB": {"Cu": 0.66, "N2": 0.06, "N4": 0.06}}, "structure": {"cell": {"a": 14.462, "b": 8.921, "c": 14.005, "beta": 116.55}, "sites": [["Cu", "4c", 0.25, 0.25, 0], ["C", "8f", 0.0316, 0.0188, 0.6366], ["C", "8f", 0.0254, 0.1478, 0.8946], ["C", "8f", 0.1342, 0.0364, 0.4368], ["C", "8f", 0.1677, 0.3291, 0.1542], ["C", "8f", 0.1951, 0.3097, 0.7706], ["C", "8f", 0.2276, 0.2804, 0.6947], ["N", "8f", 0.0388, 0.0955, 0.3907], ["N", "8f", 0.1286, 0.1115, 0.9401], ["N", "8f", 0.1855, 0.3068, 0.256], ["N", "8f", 0.2389, 0.2591, 0.1358], ["H", "8f", 0.0009, 0.2628, 0.8881], ["H", "8f", 0.026, 0.2084, 0.3836], ["H", "8f", 0.1138, -0.0007, 0.675], ["H", "8f", 0.1047, 0.3953, 0.0973], ["H", "8f", 0.1454, 0.3546, 0.2931], ["H", "8f", 0.1297, 0.3737, 0.7652], ["H", "8f", 0.2048, 0.1005, 0.4681], ["H", "8f", 0.196, 0.313, 0.6119], ["Br", "8f", 0.0927, 0.4581, 0.414]], "relaxed_in": "r²SCAN+rVV10", "starting_structure": "a measured one from the Crystallography Open Database"}, "ground_state": {"method": "r²SCAN+rVV10", "program": "dft", "energy_above_hull_meV_per_atom": 178}, "notes_on_the_results": {"notes": ["Its volume ends 5% smaller than in the measured structure from which it began. The calculation leaves out thermal and zero-point expansion.", "The magnetic order is undecided, since the lowest states are too close to rank with confidence. One of them has opposed spins and no net moment, and the values are for another. The spins lie 7.5 Å or more apart and hardly couple, so they would be paramagnetic at all but the lowest temperatures.", "This is the lowest state found from eight collinear starts. With the full k-points, and relaxed only where that promised a gain, the best other state, in which the share of Cu–Cu pairs that are opposed is all at 7.49 Å and all at 8.30 Å, lies within 0.1 meV per Cu of it."]}}